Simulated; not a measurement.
{"formula": "Pb2MnO4", "space_group": "P-42_1c", "property": "altermagnetism and spin splitting", "method": {"name": "r²SCAN+U (U = 1.7 eV on Mn)", "program": "dft", "known_error": "Its classing of a given order agreed with a second analysis for all 137 antiferromagnets in our tests, so it is as sure as the calculated order and structure."}, "notes": ["The values leave out spin–orbit coupling.", "The remaining notes are on the crystal's structure and ground state.", "In our tests on oxides, the gap in r²SCAN with a U missed measured ones by 0.5 eV on average, and was about as often too wide as too narrow.", "r²SCAN+U can choose the wrong magnetic order, or give one to a crystal that really has none."], "structure": {"cell": {"a": 12.909, "c": 5.135}, "sites": [["Pb", "8e", 0.0015, 0.3292, 0.2052], ["Pb", "8e", 0.0771, 0.124, 0.7551], ["Mn", "8e", 0.1969, 0.7735, 0.7629], ["O", "8e", 0.0614, 0.7746, 0.9006], ["O", "8e", 0.0862, 0.1889, 0.3444], ["O", "8e", 0.1443, 0.7228, 0.4357], ["O", "8e", 0.1733, 0.2579, 0.9227]], "relaxed_in": "r²SCAN+U (U = 1.7 eV on Mn)", "starting_structure": "a measured one from the Crystallography Open Database"}, "values": {"is_altermagnet": false, "largest_spin_moment_within_a_sphere_μB": 2.61, "best_other_order_less_best_altermagnet_meV_per_magnetic_atom": -0.8}, "ground_state": {"method": "r²SCAN+U", "program": "dft", "energy_above_hull_meV_per_atom": 4, "magnetic_order": "antiferromagnetic"}, "notes_on_the_results": {"notes": ["In the calculated order, spins are parallel out to 5.13 Å, and opposed in half of the Mn–Mn pairs at 6.00 Å and in half at 6.11 Å. The real crystal's pattern can be another.", "It isn't an altermagnet, since a translation takes one spin's atoms to the other's, which makes the two spins' bands the same at every k-point. Of the orders that were searched, the best altermagnet lies 0.8 meV per Mn higher. That compares the best order of each sort on the structure and k-points of the search's rougher runs, and so leaves out what each gains by relaxing. The two oppose about the same shares of the near pairs of spins, so a list of orders by those shares may show them as one."]}}